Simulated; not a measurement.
{"formula": "MgNiO2", "space_group": "R-3m", "property": "refractive index and optical absorption", "method": {"name": "r²SCAN+U by independent particles, moved to HSE06's gap, without excitons, local fields, phonons or spin–orbit coupling", "program": "dft", "known_error": "We have no test on magnets, and in our tests on 54 other crystals with direct gaps over 1.2 eV, it missed the refractive index measured below the gap by 3% on average."}, "notes": ["In a magnet one shift for all transitions is crude, and those within an ion's own shell, which colour many such crystals, are missing.", "The onsets share the error of HSE06's gap. In our tests on 44 magnetic insulators of 3d metals, HSE06 missed the measured gap, mostly an edge of absorption, by 0.7 eV on average, and was usually too wide.", "The remaining notes are on the crystal's structure and ground state.", "In our tests on oxides of divalent Mn or Ni, the gap in r²SCAN with a U was mostly too narrow, by up to 1.8 eV.", "r²SCAN+U can choose the wrong magnetic order, or give one to a crystal that really has none."], "values": {"refractive_index_at_long_wavelengths": 1.89, "electronic_permittivity": 3.57, "refractive_index_at_589_nm": 1.92, "refractive_index_at_589_nm_by_polarisation": {"across c": 1.92, "along c": 1.93}, "birefringence_at_long_wavelengths": 0.006, "birefringence_at_589_nm": 0.009, "abbe_number": 41, "onset_of_direct_absorption_at_1_per_μm_eV": 5.32, "onset_above_band_gap_eV": 0.18, "onset_of_direct_absorption_at_10_per_μm_eV": 5.45, "direct_absorption_at_589_nm_per_μm": 0, "efficiency_of_an_ideal_solar_cell_0.5_μm_thick_by_direct_absorption_percent": 0.0}, "structure": {"cell": {"a": 2.976, "c": 14.412}, "sites": [["Mg", "3a", 0, 0, 0], ["Ni", "3b", 0, 0, 0.5], ["O", "6c", 0, 0, 0.251]], "relaxed_in": "r²SCAN+U (U = 2.4 eV on Ni)", "starting_structure": "a calculated one from the Open Quantum Materials Database"}, "ground_state": {"method": "r²SCAN+U", "program": "dft", "energy_above_hull_meV_per_atom": 10, "magnetic_order": "antiferromagnetic"}, "notes_on_the_results": {"notes": ["Every transition is moved up by 1.16 eV, which makes the least direct gap 5.22 eV, as in HSE06. The band gap in HSE06 is 5.13 eV, and without phonons nothing is absorbed between the two.", "The transition across r²SCAN+U's least direct gap is forbidden or nearly so: its Kane energy 2|p|²/m is under 0.01 eV. The first transition at that point whose mean Kane energy is 1 eV or more lies 2.06 eV higher.", "The polarisations' onsets lie close together: their spread, from where one reaches 1 per μm to where all do, is 0.04 eV.", "Up to 12 eV, the mean ε₂, smoothed, has peaks of 3.2 at 6.1 eV, 3.8 at 7.7 eV and 2.6 at 9.0 eV."]}, "run_times": {"this_property": ["HSE06 single point with band energies (8 atoms, 100 k-points, bands at 5 k-points, spin-polarised): 13 s on 16 vCPUs (AMD EPYC).", "r²SCAN+U single point with independent-particle optics, 2 runs (8 atoms, 675 k-points, spin-polarised): 14 s (1 k-point for the optics, 23 empty bands) and 3.6 min (30 empty bands) on 4 vCPUs (AMD EPYC).", "Together these used 19 vCPU-minutes."]}}